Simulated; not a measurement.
{"step": "Al(CH3CH(CH2)CH3)(iPr-amd)* → Al(iPr-amd)* + CH3CH(CH2)CH3*", "abbreviations": {"CH3CH(CH2)CH3": "isobutyl, C4H9", "iPr-amd": "N,N'-diisopropylacetamidinate, C8H17N2"}, "face": "NiAl(110)", "about": "Part of a network of reactions for the thermal atomic layer deposition of NiAl on itself. The slab was cut from the crystal at rev-vdW-DF2's lattice (a = 2.881 Å), and is 6.2 Å thick, with its lowest 50% of atoms held and Al and Ni outermost. In rev-vdW-DF2 it had the lowest surface energy of 8 endings of 5 low-index faces that aren't polar, each in its smallest cell, at chemical potentials midway between those of the film's equilibria with its two neighbouring solids. In rev-vdW-DF2's tests of this slab with Cl, CO and an adatom, a finer k-mesh than the energies' moved an energy of adsorption by up to 0.02 eV (1.2%), a wider cell (where the site was the same) by 0.01 eV (1.1%), and more held layers by 0.04 eV (2.9%), where the percentages are of those energies' mean size.", "method": "Plane-wave PAW DFT in our DFT code. rev-vdW-DF2 made the structures and vibrations, from starts that learned potentials proposed, and r²SCAN+rVV10, optB88-vdW and RPBE are single points on those structures. optB88-vdW is close kin to rev-vdW-DF2, so their agreement shows little, and RPBE has no dispersion, so it binds large fragments too weakly. A star marks what is adsorbed. Each fragment is alone in its cell on a clean face, where a film that grows is crowded and rough. Energies are electronic, with no zero-point energy unless they say so. The slab is Al56Ni56, with its lowest 56 atoms held, in a cell of 1.64 nm² by 25 Å, with a dipole correction. Its k-mesh is 2×2 shifted for structures and 3×3 for energies, which are extrapolated from a Gaussian smearing of 0.2 eV. Each energy had a search for lower electronic states. rev-vdW-DF2's also tested for a magnet, and the other methods have spin only where it found one. Wavenumbers are with the slab held still, so by the reduced mass the stretch of a bond to one of its atoms is too low, by up to about half where that atom is much the lighter. Reactants and products are each at their lowest found, and apart, from runs that aren't among those timed here. Atoms count as bonded within 1.22 times the sum of their covalent radii plus 0.1 Å, and hollows of different stacking aren't told apart.", "search": "The learned potential PET-MAD began 18 scans and 40 guesses with the bonds half made, and refined the lowest, which it also tried at 24 other places. Another learned potential climbed from 32 copies of the lowest tops. DFT tried 3 of the lowest paths, and a lower one may exist. Moves between sites and conformers are taken to be faster than the step. One calculator jumped between all these structures, which is the likely cause of any warning on its trajectory's energy.", "known_errors": ["Against 15 barriers of small molecules on Ru, Rh, Ir and NiAl, derived from measurements (three are those of functionals that match molecular beams, one of them RPBE), the mean absolute error was 0.41 eV (46% of the mean size) in rev-vdW-DF2, 0.50 (55%) in r²SCAN+rVV10, 0.35 (39%) in optB88-vdW and 0.16 (18%) in RPBE. On average rev-vdW-DF2 put the 7 from the gas 0.56 eV (77%) too low, the 5 splittings on the surface 0.29 eV (31%) too low and the 3 recombinations 0.28 eV (22%) too high. In rev-vdW-DF2, 29 differences between them of over 0.2 eV (0.87 on average) were 58% off, and 86% had the right sign. So rev-vdW-DF2 missed our pass mark (0.2 eV and 25%, with differences under 50% off and 85% right in sign). RPBE met it. Trends between faces are barely tested. No measured case had a halogen, a precursor or a large ligand, or was on Mo or a silicide.", "In all 26 whole reactions that were checked against tabulated enthalpies (of metal halides, carbonyls and RuO₄), all four methods put the way from the gaseous precursor to the film too far uphill, by a mean 1.6 to 1.9 eV a molecule (47% to 57% of the mean size). Their spread doesn't show this error, and how it's shared among the steps is unknown.", "A random 162 steps were searched again on PET-MAD alone, about three times as hard and from another seed. In rev-vdW-DF2 its top was over 0.1 eV lower (about 14% of a typical barrier) in 24, and that much higher in 11. Only 10 of the lower ones were converged saddles that lead to the products, and those were at most 0.5 eV lower.", "As a test of the program alone, VASP made r²SCAN+rVV10 single points on the same structures for 1099 steps of smaller fragments without spin. Its barriers differed from our DFT code's by a mean 0.004 eV (0.6% of their mean size), and by at most 0.03."], "outcome": "The top is a saddle that was converged on DFT's forces, with a negative curvature along its mode. DFT relaxations from its two sides gave the structures before and after it. Those could stop at 0.05 eV/Å, so either may be a shelf and no true minimum.", "top_above_the_reactants_eV": {"rev-vdW-DF2": 0.69, "r²SCAN+rVV10": 0.64, "optB88-vdW": 0.74, "RPBE": 0.52, "range": "0.22 eV, 34% of their mean size (0.10 eV without RPBE)"}, "reaction_energy_eV": {"rev-vdW-DF2": 0.42, "r²SCAN+rVV10": 0.3, "optB88-vdW": 0.53, "RPBE": -0.09, "range": "0.62 eV, 185% of their mean size (0.23 eV without RPBE)", "signs": "differ, but only by RPBE's"}, "rates": {"about": "By transition-state theory, at kT/h over the highest in free energy of the top and the two sides, with no tunnelling, diffusion or count of equivalent paths. Where two fragments meet, a constant is per site, and is to be multiplied by both coverages. The adsorbate's atoms vibrate harmonically on a rigid slab, with imaginary modes and those under 50 cm⁻¹ raised to that, which understates the entropy of what is loosely bound.", "°C": [200, 300, 400], "forward": {"rev-vdW-DF2_zero_point_change_to_the_top_eV": -0.05, "rev-vdW-DF2_prefactor_over_the_top_at_300_°C_per_s": "4.5e+13", "log10_rate_constant_per_s": {"rev-vdW-DF2": [6.7, 8.0, 8.9], "r²SCAN+rVV10": [7.2, 8.4, 9.2], "optB88-vdW": [6.2, 7.6, 8.5], "RPBE": [8.6, 9.5, 10.2], "range": [2.4, 1.9, 1.7], "range_without_RPBE": [1.0, 0.8, 0.7]}}, "backward": {"rev-vdW-DF2_zero_point_change_to_the_top_eV": -0.01, "rev-vdW-DF2_prefactor_over_the_top_at_300_°C_per_s": "7.9e+11", "log10_rate_constant_per_s": {"rev-vdW-DF2": [9.1, 9.6, 9.9], "r²SCAN+rVV10": [8.3, 9.0, 9.4], "optB88-vdW": [9.7, 10.1, 10.4], "RPBE": [5.5, 6.6, 7.4], "range": [4.2, 3.5, 3.0], "range_without_RPBE": [1.4, 1.1, 1.0]}}}, "in_rev-vdW-DF2": {"apart": {"Al(CH3CH(CH2)CH3)(iPr-amd)*": "Al to 1 Al and 1 Ni; N to 1 Al", "Al(iPr-amd)*": "Al to 2 Al and 2 Ni", "CH3CH(CH2)CH3*": "C to 1 Al and 1 Ni"}, "along_the_path": {"before": {"eV_against_the_top_on_the_structures_mesh": -0.55, "parting_Al1–C2_Å": 2.01, "bonded": "Al to 1 Ni"}, "top": {"eV_against_the_top_on_the_structures_mesh": 0.0, "parting_Al1–C2_Å": 3.06, "bonded": "Al to 2 Al and 2 Ni; C to 1 Al"}, "after": {"eV_against_the_top_on_the_structures_mesh": -0.06, "parting_Al1–C2_Å": 3.4, "bonded": "Al to 2 Al and 2 Ni; C to 1 Al and 1 Ni; H to 1 Ni"}}, "at_the_top": {"bonds_to_the_slab_Å": {"Al1–Ni(s)": [2.37, 2.57], "Al1–Al(s)": [2.81, 2.83], "C2–Al(s)": [2.1]}, "own_bonds_Å": {"C2–C5": 1.54, "C5–C7": 1.53, "C5–C11": 1.53, "Al1–C19": 2.37, "C15–C19": 1.5, "Al1–N20": 1.96, "C19–N20": 1.34, "N20–C21": 1.47, "C21–C23": 1.53, "C21–C27": 1.53, "Al1–N31": 1.93, "C19–N31": 1.34, "N31–C32": 1.46, "C32–C34": 1.53, "C32–C38": 1.53}, "bader_charge_e": 0.15, "bader_charges_e": {"Al1": 1.74, "C2": -0.64, "C5": 0.07, "C7": 0.01, "C11": 0.02, "C15": 0.02, "C19": 0.97, "N20": -1.34, "C21": 0.38, "C23": 0.02, "C27": 0.01, "N31": -1.37, "C32": 0.37, "C34": 0.03, "C38": 0.01}, "work_function_eV": {"clean": 4.87, "with_it": 3.69}, "d_band_centre_of_the_bonded_atoms_when_clean_eV": -1.54, "largest_move_of_a_slab_atom_Å": 0.2, "wavenumbers_cm-1": "54i 32 41 45 55 62 67 73 78 87 95 100 114 127 143 155 177 195 209 226 229 233 234 240 261 282 288 295 363 375 394 399 413 433 459 496 501 524 555 572 669 784 805 819 863 893 898 900 909 922 923 926 936 985 1000 1010 1042 1070 1109 1115 1120 1138 1146 1146 1161 1168 1227 1284 1287 1298 1304 1323 1336 1339 1343 1347 1348 1352 1363 1364 1369 1408 1421 1423 1424 1427 1429 1431 1439 1440 1443 1443 1446 1449 1449 1456 1494 2699 2753 2842 2905 2906 2913 2915 2929 2934 2934 2949 2961 2962 2975 2982 2989 2996 2999 3002 3005 3006 3010 3012 3018 3028 3098", "structure_Å": "Al1 0.00 0.00 1.88; C2 1.67 -2.56 2.09; H3 1.43 -3.64 1.91; H4 0.86 -2.26 2.79; C5 3.02 -2.47 2.82; H6 3.83 -2.55 2.06; C7 3.19 -1.12 3.52; H8 2.42 -1.00 4.30; H9 3.08 -0.28 2.81; H10 4.18 -1.04 3.99; C11 3.20 -3.63 3.79; H12 3.15 -4.60 3.27; H13 2.41 -3.62 4.56; H14 4.17 -3.58 4.31; C15 -0.71 1.01 5.54; H16 -0.22 1.95 5.82; H17 -1.80 1.13 5.63; H18 -0.40 0.23 6.26; C19 -0.35 0.58 4.15; N20 -0.79 -0.55 3.59; C21 -1.81 -1.40 4.21; H22 -1.72 -1.29 5.31; C23 -1.58 -2.87 3.87; H24 -1.63 -3.02 2.78; H25 -2.36 -3.49 4.32; H26 -0.60 -3.22 4.22; C27 -3.22 -0.96 3.80; H28 -3.37 -1.14 2.73; H29 -3.38 0.12 3.99; H30 -3.98 -1.53 4.35; N31 0.42 1.26 3.29; C32 1.11 2.54 3.47; H33 1.61 2.70 2.50; C34 2.23 2.49 4.52; H35 2.92 1.66 4.30; H36 1.84 2.36 5.54; H37 2.79 3.43 4.49; C38 0.15 3.71 3.67; H39 -0.36 3.69 4.65; H40 0.70 4.66 3.60; H41 -0.63 3.72 2.89; Al(s) -0.98 1.75 -0.09; Al(s) 1.50 -1.69 0.19; Ni(s) 1.36 0.80 -0.14; Ni(s) -0.92 -0.76 -0.17"}}, "notes": ["Whatever has over nine atoms other than H is in a wider cell than the rest. Each energy is taken against its own cell's clean slab."], "run_times": ["a search for a fragment's poses with the learned potential PET-MAD (153 atoms): 1,575 s on 16 vCPUs (AMD EPYC).", "a search for a step's saddles with the learned potential PET-MAD (153 atoms): 2,750 s on 16 vCPUs (AMD EPYC).", "rev-vdW-DF2 search for a saddle and its ends in our DFT code, with the learned potential PET-MAD choosing the steps, 2 runs (153 atoms): 287 to 2,301 s each on 16 vCPUs (AMD EPYC).", "rev-vdW-DF2 relaxation of a slab in our DFT code (112 atoms): 39 s on 16 vCPUs (AMD EPYC).", "rev-vdW-DF2 single point on a slab in our DFT code, with a search for lower electronic states, 3 runs (112 to 153 atoms): 30 to 357 s each on 16 vCPUs (AMD EPYC).", "r²SCAN+rVV10 single point on a slab in our DFT code, with a search for lower electronic states, 2 runs (112 to 153 atoms): 181 to 271 s each on 16 vCPUs (AMD EPYC).", "optB88-vdW single point on a slab in our DFT code, with a search for lower electronic states, 2 runs (112 to 153 atoms): 49 to 101 s each on 16 vCPUs (AMD EPYC).", "RPBE single point on a slab in our DFT code, with a search for lower electronic states, 2 runs (112 to 153 atoms): 39 to 145 s each on 16 vCPUs (AMD EPYC, Intel Xeon).", "searches for saddles and their ends with a learned potential, and not DFT (153 atoms): 26 s on one shared H100.", "rev-vdW-DF2 force constants of an adsorbate by finite differences in our DFT code, 7 runs (153 atoms): 908 to 2,343 s each on 16 vCPUs (AMD EPYC, Intel Xeon)."]}